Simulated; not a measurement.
{"formula": "SrMgGe", "space_group": "Pnma", "property": "orbital make-up of the electronic states", "method": {"name": "r²SCAN, with Löwdin's projections of the states", "program": "our DFT code", "known_error": "In our tests on 61 crystals, our DFT code and VASP agreed within 0.05 eV on a centre and 1 point on a share nine times in ten, but another choice of orbitals often changes a share by 10 to 60% of itself, and typically moves a centre by 0.1 eV, or by 0.3 for an early metal's d and 0.7 for a metal's p."}, "notes": ["Our DFT code projects the states on free atoms' orbitals, made orthogonal by Löwdin's method, and our own script averages over energy, so counts and shares are approximate.", "A shell's centre is the mean energy of the middle 80% of its filled states, over all its element's atoms, and its marks are the means around their 10% and 90% points. Its count includes its share of the bonds, so a formally empty shell has one too.", "Energies are from the valence-band top, and states are counted down to −17 eV. A shell may have gaps between its marks, so its centre is a mean and needn't be a level. Weight in a distant band can pull a mark far out, and the centre too.", "The shares of the highest filled and the lowest empty state are means over any states that are degenerate with them. Those within 0.3 eV can differ, since a flatter band nearby can outweigh that state.", "The rest of the states lies in shells that aren't named, such as most elements' outer s, or in no orbital, as between the atoms. Most metals' empty p shells aren't projected on, so their neighbours' counts and shares take in part of that weight.", "The empty d shell of Sr is projected on for the shares, and not for the counts.", "The d shell of Sr is wide enough to take in part of the neighbours' states, so its weight in the filled states can be too high.", "The remaining notes are on the crystal's structure and ground state.", "A real form can lie above another if it is made at high pressure or temperature. DFT can also misrank two forms, as r²SCAN puts rutile above anatase, and hcp Co above bcc."], "caution": "The crystal's structure or ground state is in some doubt; see the notes after the results.", "values": {"filled_shells": {"Ge 4s": {"electrons_per_atom": 1.7, "centre_eV": -8.15, "lower_mark_eV": -8.7, "upper_mark_eV": -5.8}, "Ge 4p": {"electrons_per_atom": 4.4, "centre_eV": -1.82, "lower_mark_eV": -3.6, "upper_mark_eV": -0.8}}, "shares_within_0.3_eV_of_the_valence_band_top_percent": {"Ge 4p": 78, "Sr 4d": 17, "the rest": 4}, "shares_within_0.3_eV_of_the_conduction_band_bottom_percent": {"Sr 4d": 60, "Ge 4p": 10, "Ge 4s": 2, "the rest": 28}, "shares_of_the_highest_filled_state_percent": {"Ge 4p": 82, "Sr 4d": 13, "Ge 4s": 1, "the rest": 3}, "shares_of_the_lowest_empty_state_percent": {"Sr 4d": 59, "Ge 4p": 12, "the rest": 29}}, "structure": {"cell": {"a": 7.844, "b": 4.603, "c": 8.565}, "sites": [["Sr", "4c", 0.0151, 0.25, 0.1834], ["Mg", "4c", 0.1413, 0.25, 0.5629], ["Ge", "4c", 0.2804, 0.25, 0.8913]], "relaxed_in": "r²SCAN", "starting_structure": "a calculated one from the Materials Project"}, "ground_state": {"method": "r²SCAN", "program": "our DFT code", "energy_above_hull_meV_per_atom": 11, "magnetic_order": "none"}, "notes_on_the_results": {"notes": ["The remaining notes are on the crystal's structure and ground state.", "The crystal lies 11 meV per atom above another structure of this formula, one built by analogy with a form of BaMgGe, in space group P4/nmm.", "In r²SCAN, a gap as narrow as this crystal's is often half the real one, or less."]}, "run_times": {"this_property": ["Our DFT code, r²SCAN single point with density of states, 2 runs (12 atoms, 112 k-points, 588-point k-mesh for the density of states): 54 to 57 s each on 16 vCPUs (Intel Xeon).", "Of these, the runs added for the analysis of the shells used 14 vCPU-minutes.", "Of these, the runs added for the analysis of the band edges used 15 vCPU-minutes."]}}